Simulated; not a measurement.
{"formula": "CrSbO4", "space_group": "Cmmm", "property": "Bader charges", "method": {"name": "r²SCAN+U (U = 1 eV on Cr), with Bader's analysis of the density", "program": "our DFT code", "known_error": "In our tests on over 100 crystals, our DFT code's and VASP's mean charges of an element differed by 0.01 e in the median, and by about 0.3 e at most, in perchlorates, where our DFT code's match a calculation with all the electrons."}, "notes": ["A Bader charge is not an oxidation state: in a salt it's usually smaller, and in an alloy it also counts how the atoms share the space.", "Our own script averages the atoms' charges, and gives any maximum of the density on a bond between two like atoms of a non-metal or metalloid to those atoms.", "The values leave out spin–orbit coupling.", "The remaining notes are on the crystal's structure and ground state.", "In our tests on oxides, the gap in r²SCAN with a U missed measured ones by 0.5 eV on average, and was about as often too wide as too narrow.", "r²SCAN+U can choose the wrong magnetic order, or give one to a crystal that really has none."], "values": {"mean_charges_e": {"Cr": 1.95, "Sb": 3.09, "O": -1.26}, "mean_basin_volumes_Å3": {"Cr": 7.8, "Sb": 8.9, "O": 12.0}}, "structure": {"cell": {"a": 6.391, "b": 6.563, "c": 3.09}, "sites": [["Cr", "2a", 0, 0, 0], ["Sb", "2c", 0.5, 0, 0.5], ["O", "4h", 0.1948, 0, 0.5], ["O", "4i", 0, 0.3049, 0]], "relaxed_in": "r²SCAN+U (U = 1 eV on Cr)", "starting_structure": "a calculated one from the Materials Project"}, "ground_state": {"method": "r²SCAN+U", "program": "our DFT code", "energy_above_hull_meV_per_atom": 10, "magnetic_order": "antiferromagnetic"}, "repeats": [{"of": "Bader's analysis", "report": ["The program critic2 divided VASP's r²SCAN+U density of our DFT code's structure among the atoms by Bader's method.", "Bader charges, in e, as each element's mean: Cr +1.95, Sb +3.07 and O −1.25."]}], "notes_on_the_results": {"notes": ["The remaining notes are on the crystal's structure and ground state.", "The crystal lies 10 meV per atom above another structure of this formula, one built by analogy with a form of VSbO₄, in space group I4_1md."]}, "run_times": {"this_property": ["Our DFT code, r²SCAN+U single point with Bader charges (12 atoms, 288 k-points, spin-polarised): 15 s on 16 vCPUs (AMD EPYC)."]}}